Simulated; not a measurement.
{"formula": "MgSeO3", "space_group": "Pnma", "property": "spin–orbit splittings at the band edges", "method": {"name": "r²SCAN with spin–orbit coupling", "program": "dft", "known_error": "In our tests on 11 semiconductors with no atom heavier than tellurium, r²SCAN's split-off energies were typically 5% under the measured ones (in Carrier and Wei, arXiv:cond-mat/0403409), while its gaps are usually too narrow, and its spin splittings have had only one test against measurement (Sakano et al., arXiv:1205.3005)."}, "notes": ["The bands, and so the gap, were made self-consistent with spin–orbit coupling, with no atom moved.", "The crystal has an inversion, which with time reversal keeps every level twofold, so no band's spins are split.", "Coordinates of k are in the reciprocal axes of the conventional cell.", "The remaining notes are on the crystal's structure and ground state.", "A crystal with this formula and space group has been made, but this one began from another, predicted structure, and needn't have the same arrangement of atoms.", "The gap in r²SCAN is typically 20 to 30% too narrow, by our tests."], "caution": "The crystal's structure or ground state is in some doubt; see the notes after the results.", "values": {"r²SCAN_gap_without_the_coupling_eV": 5.09, "r²SCAN_gap_with_the_coupling_eV": 5.09, "valence_top_at": "Γ", "conduction_bottom_at": "zone-boundary point k = (0, 0.5, 0.5)", "valence_spin_splitting_meV": 0, "valence_spin_splitting_coefficient_α_eV_Å": 0, "conduction_spin_splitting_meV": 0, "conduction_spin_splitting_coefficient_α_eV_Å": 0}, "structure": {"cell": {"a": 5.584, "b": 5.393, "c": 9.163}, "sites": [["Mg", "4c", 0.0022, 0.25, 0.226], ["Se", "4c", 0.3921, 0.25, 0.9086], ["O", "4c", 0.2719, 0.25, 0.0786], ["O", "8d", 0.2411, 0.5021, 0.3277]], "relaxed_in": "r²SCAN", "starting_structure": "a calculated one from the Open Quantum Materials Database"}, "ground_state": {"method": "r²SCAN", "program": "dft", "energy_above_hull_meV_per_atom": 45, "magnetic_order": "none"}, "notes_on_the_results": {"notes": ["Without the coupling, neither edge is a threefold level that lies clear of the other bands, so no split-off energy is given.", "The remaining notes are on the crystal's structure and ground state.", "The crystal lies 45 meV per atom above another structure of this formula, one built by analogy with a form of NiSeO₃, in space group C2/c."]}, "run_times": {"this_property": ["r²SCAN+SOC single point with band energies (20 atoms, 36 k-points, with a search for the band edges over many further k-points): 11 s on 16 vCPUs (AMD EPYC)."]}}